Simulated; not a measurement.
{"formula": "Ba6PtO5", "space_group": "C2/m", "property": "relaxed structure and formation energy", "method": {"name": "r²SCAN", "program": "our DFT code", "known_error": "On oxides and halides in our tests, it missed measured formation enthalpies by 0.07 eV per atom and volumes by 1% on average. Its competing phases and elements may have used any of our builds. Put on one zero, their energies agreed within 0.13 meV per atom in nine of ten, but about one magnetic run in fifty ended in another state."}, "notes": ["A learned potential took the relaxation's first steps, and DFT finished it. No distortion of lower symmetry was looked for, except any that an order of spins or orbitals brings, so the crystal may be unstable against one.", "The values with spin–orbit coupling rest on a further run, with no atom moved. All the others leave it out. In our tests on six compounds, our DFT code and VASP differed by 0.01 eV per atom on average in the coupling's effect on the formation energy.", "The hull is built from a list of measured and predicted phases of these elements, in the same method. Most of those were relaxed by a learned potential and then loosely by DFT, which in a few left the potential's cell as it was.", "In our tests the cohesive energies of 22 transition metals missed by 0.4 eV per atom on average, and a compound carries its elements' errors in proportion.", "A label such as Ba1 counts that element's sites, in the structure's order.", "The formation energy is relative to bcc Ba, fcc Pt and O₂ molecules.", "Our list of phases has no other structure of this formula, so none was compared.", "In our tests on compounds of Rh, Ir, Pd, Pt or Au with oxygen or a halogen, the gap in r²SCAN was typically 30 to 50% narrower than HSE06's, which may itself be too wide."], "values": {"formation_energy_eV_per_atom": -2.362, "energy_above_hull_meV_per_atom": 86, "cohesive_energy_eV_per_atom": 5.04, "band_gap_eV": 2.51, "gap_is_direct": false, "least_direct_gap_eV": 2.54, "density_g_per_cm3": 6.59, "volume_Å3_per_atom": 23.08, "magnetic_order": "none", "formation_energy_with_spin_orbit_eV_per_atom": -2.346, "band_gap_with_spin_orbit_eV": 2.44, "least_direct_gap_with_spin_orbit_eV": 2.46, "dimensions_of_bonding": 3, "is_polar": false, "nearest_neighbours_Å": {"Ba–O": 2.62, "Ba–Pt": 3.03}, "neighbours": {"Ba1": "5 O (1 at 2.62, 2 at 2.84 and 2 at 2.91 Å) and 1 Pt at 3.07 Å", "Ba2": "5 O at 2.65 to 2.96 Å and 1 Pt at 3.03 Å", "Pt": "6 Ba (4 at 3.03 and 2 at 3.07 Å) [octahedron]", "O1": "6 Ba (2 at 2.62 and 4 at 2.91 Å)", "O2": "6 Ba (2 at 2.74, 2 at 2.78 and 2 at 2.91 Å)", "O3": "6 Ba (2 at 2.65, 2 at 2.84 and 2 at 2.96 Å)"}, "shortest_distances_of_other_pairs_Å": {"Ba–Ba": 3.8}, "lowest_mixture_of_other_formulas": [{"formula": "BaO", "space_group": "Fm-3m", "share_of_atoms": 0.833, "formation_energy_eV_per_atom": -2.759, "structure_is_from": "the Materials Project"}, {"formula": "BaPt", "space_group": "P6_3/mmc", "share_of_atoms": 0.167, "formation_energy_eV_per_atom": -0.893, "structure_is_from": "the Materials Project"}], "energy_above_that_mixture_meV_per_atom": 86}, "structure": {"cell": {"a": 6.993, "b": 12.107, "c": 6.947, "beta": 109.67}, "sites": [["Ba", "4i", 0.2634, 0, 0.7237], ["Ba", "8j", 0.2296, 0.3194, 0.7489], ["Pt", "2a", 0, 0, 0], ["O", "2d", 0, 0.5, 0.5], ["O", "4g", 0, 0.3308, 0], ["O", "4h", 0, 0.1686, 0.5]], "relaxed_in": "r²SCAN", "before_relaxation": {"source": "a calculated one from the Alexandria database", "space_group": "C2/m", "cell": {"a": 7.083, "b": 12.29, "c": 7.041, "beta": 109.58}, "sites": [["Ba", "4i", 0.2632, 0, 0.7245], ["Ba", "8j", 0.2307, 0.3195, 0.7489], ["Pt", "2a", 0, 0, 0], ["O", "2d", 0, 0.5, 0.5], ["O", "4g", 0, 0.3305, 0], ["O", "4h", 0, 0.1689, 0.5]]}}, "notes_on_the_results": {"notes": ["Through its 5 O, each Ba shares edges with 8 Ba, and corners with 9 Ba (Ba–O–Ba 97 to 180°). That count leaves out Pt.", "No moments survive from a start with parallel spins.", "The band gap is indirect, from a point near k = (0.59, 0, 0.12) to the zone-boundary point k = (0.5, 0.5, 0). The least direct gap lies at the zone-boundary point k = (0.5, 0.5, 0). Here k is in the reciprocal axes of the conventional cell."]}, "run_times": {"relaxation_and_ground_state": ["The learned potential PET-MAD, first guess at the structure, which DFT may not use (12 atoms): 15 s on 4 vCPUs (AMD EPYC).", "Our DFT code, r²SCAN single point, 3 runs (12 atoms): from 7 s (3×3×3 k-mesh) to 20 s (135 k-points) on 4 vCPUs (AMD EPYC), summing to 41 s.", "Our DFT code, r²SCAN relaxation (12 atoms, 36 k-points, 4 steps): 11 s on 4 vCPUs (AMD EPYC).", "Our DFT code, r²SCAN single point with band energies (12 atoms, 36 k-points, bands at 66 k-points): 8 s on 16 vCPUs (AMD EPYC).", "Our DFT code, r²SCAN single point with band energies, 2 runs (12 atoms, 36 k-points): 12 s (bands at 11 k-points) and 17 s (bands at 31 k-points) on 4 vCPUs (AMD EPYC).", "Our DFT code, r²SCAN+SOC single point with band energies (12 atoms, 3×3×3 k-mesh, bands at 10 k-points): 8 s on 16 vCPUs (AMD EPYC).", "Together these used 11 vCPU-minutes."]}}